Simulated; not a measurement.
{"series": "Interstitials in monolayer TiS₃", "what_changes": "what is put in", "about": "These values are gathered from the members' own records, and the series may have further members that aren't given here. A pair of members is compared in the methods that have both. The methods disagree on it if two put it in opposite orders, each by more than any stated margin, and it's otherwise too close to tell if one is within that margin. Signs are counted likewise. A percentage is null where the mean size is within the margin. Agreement between methods doesn't show that they're right.", "quantities": [{"quantity": "the neutral defect's formation energy, with every element from its own phase, in eV", "methods_and_checks": ["Plane-wave DFT, of single defects or pairs in free-standing monolayers, in cells of 72 to 252 sites at Γ, with no spin–orbit coupling. Each charge's lowest shape and spin was searched for, and charged cells are corrected to a lone defect. HSE06, r²SCAN+rVV10 and rev-vdW-DF2 are relaxed on their own lattices. The screened hybrid, whose exact exchange follows the sheet's screening, is a single point on HSE06's structure. X_Y is X on a site of Y, v a vacancy, ad an adatom and i an interstitial. The levels missed their lab check, by about 15% of the gap against 12 that were measured on substrates, and ordered those no better than chance. HSE06's type of doping was right in 24 of 26 cases. No formation energy was checked against a measurement."], "members": [{"member": "S_i", "note": "At the charge 0 the same atoms were 1.0 eV lower as another defect, in HSE06, which isn't counted.", "HSE06": 2.4, "r²SCAN+rVV10": 2.43}, {"member": "Ti_i", "note": "The defect overlaps its images, so this value depends on the cell's size. In r²SCAN+rVV10 it moves by +0.36 eV from Γ to the zone's boundary. In r²SCAN+rVV10 and rev-vdW-DF2 a carrier spreads over the cell, unlike in HSE06. At the charge 0 the same atoms were 0.8 eV lower as another defect, in HSE06, which isn't counted.", "HSE06": -0.36, "r²SCAN+rVV10": -0.55, "rev-vdW-DF2": -0.7}], "agreement": {"margin": 0.1, "all methods": {"on_each_member's_sign": {"agree": 2, "disagree": 0}, "on_each_pair's_order": {"agree": 1, "disagree": 0}}, "r²SCAN+rVV10 against HSE06": {"on_each_member's_sign": {"agree": 2, "disagree": 0}, "on_each_pair's_order": {"agree": 1, "disagree": 0}, "mean_difference": -0.08, "mean_absolute_difference_as_percent_of_the_mean_size": 8.0, "mean_absolute_difference_in_changes_between_members_as_percent_of_their_mean_size": 8.0}}}, {"quantity": "the (+1/0) level, in eV above the middle of each method's own gap", "methods_and_checks": ["Plane-wave DFT, of single defects or pairs in free-standing monolayers, in cells of 72 to 252 sites at Γ, with no spin–orbit coupling. Each charge's lowest shape and spin was searched for, and charged cells are corrected to a lone defect. HSE06, r²SCAN+rVV10 and rev-vdW-DF2 are relaxed on their own lattices. The screened hybrid, whose exact exchange follows the sheet's screening, is a single point on HSE06's structure. X_Y is X on a site of Y, v a vacancy, ad an adatom and i an interstitial. The levels missed their lab check, by about 15% of the gap against 12 that were measured on substrates, and ordered those no better than chance. HSE06's type of doping was right in 24 of 26 cases. No formation energy was checked against a measurement."], "members": [{"member": "S_i", "note": "HSE06's gap is 1.09 eV. At the charge +1 the same atoms were 0.8 eV lower as another defect, in r²SCAN+rVV10's rough search, which isn't counted. At the charge 0 the same atoms were 1.0 eV lower as another defect, in HSE06, which isn't counted.", "HSE06": -0.45, "screened hybrid": -0.36, "r²SCAN+rVV10": -0.26}, {"member": "Ti_i", "note": "HSE06's gap is 1.09 eV. In r²SCAN+rVV10, rev-vdW-DF2 and r²SCAN+rVV10 with spin–orbit coupling a carrier spreads over the cell, unlike in HSE06. At the charge +1, r²SCAN+rVV10 has another shape or spin than HSE06, and rev-vdW-DF2 starts from that. At the charge +1 the same atoms were 0.3 eV lower as another defect, in r²SCAN+rVV10's rough search, which isn't counted. At the charge 0 the same atoms were 0.8 eV lower as another defect, in HSE06, which isn't counted.", "HSE06": 0.04, "screened hybrid": 0.04, "r²SCAN+rVV10": 0.08, "rev-vdW-DF2": 0.02}], "agreement": {"margin": 0.1, "all methods": {"on_each_member's_sign": {"agree": 1, "disagree": 0, "too_close_to_tell": 1}, "on_each_pair's_order": {"agree": 1, "disagree": 0}}, "screened hybrid against HSE06": {"on_each_member's_sign": {"agree": 1, "disagree": 0, "too_close_to_tell": 1}, "on_each_pair's_order": {"agree": 1, "disagree": 0}, "mean_difference": 0.045, "mean_absolute_difference_as_percent_of_the_mean_size": 18.4, "mean_absolute_difference_in_changes_between_members_as_percent_of_their_mean_size": 18.4}, "r²SCAN+rVV10 against HSE06": {"on_each_member's_sign": {"agree": 1, "disagree": 0, "too_close_to_tell": 1}, "on_each_pair's_order": {"agree": 1, "disagree": 0}, "mean_difference": 0.115, "mean_absolute_difference_as_percent_of_the_mean_size": 46.9, "mean_absolute_difference_in_changes_between_members_as_percent_of_their_mean_size": 30.6}}}]}